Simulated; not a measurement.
{"formula": "BAs", "space_group": "F-43m", "property": "surface energy and band edges", "of": {"face": "(1 1 1)", "terminations": ["As, with B at 0.69 Å beneath it as cut", "B, with As at 0.69 Å beneath it as cut"]}, "method": {"name": "r²SCAN on a slab", "program": "dft"}, "notes": ["The cut breaks 10.1 B–As (2.07 Å) bonds per nm², for the two new faces together.", "The slab's two sides differ, so its energy and stress are their means, and any pair of numbers is in the order of the terminations.", "The slab is bare and stoichiometric. A learned potential (PET-OMat) chose its cut.", "The remaining notes are on the crystal's structure and ground state.", "The gap in r²SCAN is typically 20 to 30% too narrow, by our tests."], "caution": "Some of these results are doubtful; see the notes after them.", "structure": {"cell": {"a": 4.784}, "sites": [["B", "4a", 0, 0, 0], ["As", "4c", 0.25, 0.25, 0.25]], "relaxed_in": "r²SCAN", "starting_structure": "a measured one from the Crystallography Open Database", "slab": {"atoms": 16, "thickness_A": 22.1, "surface_cell": {"a": 3.38, "b": 3.38, "gamma": 120.0}}}, "values": {"mean_surface_energy_J_per_m2": null, "ionisation_energy_eV": null, "electron_affinity_eV": null}, "ground_state": {"method": "r²SCAN", "program": "dft", "energy_above_hull_meV_per_atom": 19, "magnetic_order": "none"}, "notes_on_the_results": {"notes": ["As cut, the slab has an electric field inside, from a polar cut or from charge that passes between its sides, and it wasn't relaxed. Another termination of this face needn't have one. Such a field tilts a slab's levels, and makes its energy depend on its thickness. So its figures are unreliable, and none is given as a value."], "on_the_method": {"known_error": "None applies, since it gives no value."}}, "run_times": {"this_property": ["The learned potential PET-OMat, first guess at the structure, which DFT may not use (2 atoms): 9 s on 4 vCPUs (Intel Xeon).", "The learned potential PET-OMat, screening and relaxations of candidate slabs, 5 runs (at most 128 atoms): from 32 s (1 face) to 97 s (7 faces) on 16 vCPUs, summing to 4.8 min.", "r²SCAN relaxation in a fixed cell (18 atoms, 20 k-points, cell with vacuum, 4 steps): 95 s on 4 vCPUs (Intel Xeon).", "r²SCAN relaxation in a fixed cell, 4 runs (cell with vacuum): from 56 s (24 atoms, 35 k-points, 4 steps) to 8.9 min (40 atoms, 64 k-points, 4 steps) on 16 vCPUs, summing to 13 min.", "r²SCAN single point, 14 runs: from 2 s (2 atoms, 324 k-points) to 2.8 min (28 atoms, 36 k-points, cell with vacuum) on 4 vCPUs, summing to 9.3 min.", "r²SCAN single point, 7 runs: from 12 s (16 atoms, 256 k-points, cell with vacuum) to 7.1 min (60 atoms, 80 k-points, cell with vacuum) on 16 vCPUs, summing to 13 min.", "r²SCAN single point with band energies, 2 runs (cell with vacuum): 28 s (24 atoms, 54 k-points, bands at 37 k-points) and 1.7 min (40 atoms, 144 k-points, bands at 17 k-points) on 16 vCPUs (AMD EPYC).", "r²SCAN single point with band energies, 2 runs (2 atoms, bands at 1 k-point): 2 s (8×8×8 k-mesh) and 2 s (6×6×6 k-mesh) on 4 vCPUs (Intel Xeon).", "HSE06 single point with band energies (2 atoms, 8×8×8 k-mesh, bands at 2 k-points): 7 s on 16 vCPUs (Intel Xeon).", "HSE06 single point, 2 runs (cell with vacuum): 51 s (18 atoms, 20 k-points) and 5.4 min (28 atoms, 25 k-points) on 16 vCPUs (AMD EPYC).", "Together these used 11 vCPU-hours.", "These runs were for 5 cuts of its faces together."]}}